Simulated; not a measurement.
{"formula": "Ta(PO4)2", "space_group": "Pnma", "property": "Bader charges", "method": {"name": "r²SCAN, with Bader's analysis of the density", "program": "our DFT code", "known_error": "In our tests on over 100 crystals, our DFT code's and VASP's mean charges of an element differed by 0.01 e in the median, and by about 0.3 e at most, in perchlorates, where our DFT code's match a calculation with all the electrons."}, "notes": ["Sites are numbered by element in the order of the structure's list, and are given only where an element's atoms differ by 0.05 e or more.", "A Bader charge is not an oxidation state: in a salt it's usually smaller, and in an alloy it also counts how the atoms share the space.", "Our own script averages the atoms' charges, and gives any maximum of the density on a bond between two like atoms of a non-metal or metalloid to those atoms.", "The values leave out spin–orbit coupling.", "The remaining notes are on the crystal's structure and ground state.", "Where the moments lie on non-metals, the gap in r²SCAN can be far narrower than a hybrid functional's.", "r²SCAN can choose the wrong magnetic order, or give one to a crystal that really has none."], "caution": "The crystal's structure or ground state is in some doubt; see the notes after the results.", "structure": {"cell": {"a": 15.151, "b": 5.256, "c": 7.567}, "sites": [["Ta", "4c", 0.1168, 0.25, 0.1563], ["P", "4c", 0.0111, 0.25, 0.7601], ["P", "4c", 0.3057, 0.25, 0.4041], ["O", "4c", 0.0324, 0.25, 0.9607], ["O", "4c", 0.0922, 0.25, 0.6484], ["O", "4c", 0.2114, 0.25, 0.3281], ["O", "4c", 0.3757, 0.25, 0.2569], ["O", "8d", 0.0501, 0.5168, 0.2711], ["O", "8d", 0.1841, 0.512, 1.0179]], "relaxed_in": "r²SCAN", "starting_structure": "a calculated one from the Alexandria database"}, "values": {"mean_charges_e": {"Ta": 3.17, "P": 3.9, "O": -1.37}, "charges_of_unlike_sites_e": {"O1": -1.44, "O2": -1.29, "O3": -1.43, "O4": -1.09, "O5": -1.41, "O6": -1.45}, "mean_basin_volumes_Å3": {"Ta": 8.9, "P": 2.8, "O": 16.0}}, "ground_state": {"method": "r²SCAN", "program": "our DFT code", "energy_above_hull_meV_per_atom": 106, "magnetic_order": "ferromagnetic", "kind_of_order_is_decided_in_this_method": false}, "notes_on_the_results": {"notes": ["The basins leave out 5% of the cell, where the density is under 0.001 electrons per bohr³.", "The remaining notes are on the crystal's structure and ground state.", "The magnetic order is undecided, since the lowest states are too close to rank with confidence."]}, "run_times": {"this_property": ["Our DFT code, r²SCAN single point with Bader charges (44 atoms, 64 k-points, spin-polarised): 2.6 min on 16 vCPUs (Intel Xeon)."]}}